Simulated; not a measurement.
{"formula": "ZnSnAs2", "space_group": "I-42d", "property": "Seebeck coefficient against doping and temperature", "of": {"carriers": "holes"}, "method": {"name": "Boltzmann equation at a constant relaxation time, on r²SCAN's bands with spin–orbit coupling and without rVV10", "program": "The DFT code and BoltzTraP2 26.3.1", "known_error": "In our tests on 18 doped crystals with gaps under 1 eV in r²SCAN, it missed 76 measured coefficients by 24 μV/K in the median, and nine in ten by under 100."}, "notes": ["BoltzTraP2 interpolated the bands from 152 k-points that symmetry leaves distinct, and misses further points near the edges by about 1 meV.", "The undoped values hang on the gap, and the coefficient above all on the assumption that electrons and holes have the same relaxation time. At 300 K they hold only for a perfect crystal, since a real one's defects can outnumber so few carriers.", "Each mass is that of one parabolic band with as many holes and the same conductivity or Seebeck coefficient. Those are of the holes alone, and count the undoped crystal's own among them.", "The values without an axis are for grains of all orientations side by side.", "While one sign of carrier conducts, the coefficient depends on how the relaxation time changes with energy, and not on its length. The second set of values has scattering in proportion to the density of states, which in doped crystals missed measurements by more, nearly always falling short, and sometimes had the wrong sign.", "Doping only moves the Fermi level in the static crystal's bands, which is crude at 10²¹ per cm³. Phonon drag and polarons are left out, and whether the crystal can be so doped or so heated isn't calculated.", "The remaining notes are on the crystal's structure and ground state.", "The ground state's two gaps alone don't show whether spin–orbit coupling has inverted the bands."], "caution": "Some of these results are doubtful; see the notes after them.", "values": {"net_doping_per_cm3": [1e+18, 1e+19, 1e+20, 1e+21], "seebeck_coefficient_microvolt_per_K": {"300 K": [429, 240, 98, 39], "600 K": [231, 346, 180, 73], "900 K": [-72, 323, 240, 103]}, "seebeck_coefficient_with_scattering_by_density_of_states_microvolt_per_K": {"300 K": [341, 176, 48, 20], "600 K": [-302, 7, 100, 37], "900 K": [-154, -234, 75, 53]}, "seebeck_coefficient_by_axis_microvolt_per_K": {"a": {"300 K": [429, 240, 98, 39], "600 K": [229, 347, 180, 74], "900 K": [-74, 322, 241, 104]}, "c": {"300 K": [429, 239, 98, 37], "600 K": [236, 346, 179, 71], "900 K": [-68, 324, 239, 102]}}, "conductivity_over_relaxation_time_1e18_per_ohm_m_s": {"300 K": [0.07, 0.69, 6.4, 57], "600 K": [0.1, 0.65, 6.2, 56], "900 K": [0.51, 0.71, 6.0, 56]}, "conductivity_over_relaxation_time_by_axis_1e18_per_ohm_m_s": {"a": {"300 K": [0.07, 0.69, 6.4, 57], "600 K": [0.1, 0.65, 6.2, 57], "900 K": [0.52, 0.72, 6.0, 56]}, "c": {"300 K": [0.07, 0.69, 6.3, 55], "600 K": [0.1, 0.64, 6.1, 55], "900 K": [0.5, 0.7, 5.9, 54]}}, "undoped_seebeck_coefficient_microvolt_per_K": {"300 K": -392, "600 K": -189, "900 K": -131}, "undoped_seebeck_coefficient_with_scattering_by_density_of_states_microvolt_per_K": {"300 K": -442, "600 K": -200, "900 K": -130}, "undoped_seebeck_coefficient_by_axis_microvolt_per_K": {"a": {"300 K": -393, "600 K": -190, "900 K": -132}, "c": {"300 K": -389, "600 K": -186, "900 K": -128}}, "undoped_conductivity_over_relaxation_time_1e18_per_ohm_m_s": {"300 K": 0.0036, "600 K": 0.15, "900 K": 0.62}, "undoped_conductivity_over_relaxation_time_by_axis_1e18_per_ohm_m_s": {"a": {"300 K": 0.0037, "600 K": 0.15, "900 K": 0.63}, "c": {"300 K": 0.0035, "600 K": 0.15, "900 K": 0.6}}, "undoped_carriers_of_each_sign_per_cm3": {"300 K": 4000000000000000.0, "600 K": 2.3e+17, "900 K": 1.3e+18}, "fermi_level_below_the_valence_band_top_eV": {"300 K": [-0.06, 0.01, 0.11, 0.38], "600 K": [-0.18, -0.06, 0.09, 0.37], "900 K": [-0.29, -0.16, 0.04, 0.36]}, "conductivity_mass_in_electron_masses": {"300 K": [0.4, 0.41, 0.44, 0.5], "600 K": [0.44, 0.44, 0.46, 0.5], "900 K": [0.46, 0.46, 0.47, 0.51]}, "seebeck_mass_in_electron_masses": {"300 K": [0.61, 0.62, 0.76, 1.3], "600 K": [0.76, 0.77, 0.87, 1.3], "900 K": [0.9, 0.91, 0.98, 1.2]}, "highest_power_factor_over_relaxation_time_1e10_W_per_m_K2_s": {"300 K": 8.5, "600 K": 30, "900 K": 59}, "doping_at_that_power_factor_per_cm3": {"300 K": 9e+20, "600 K": 9e+20, "900 K": 1e+21}, "seebeck_coefficient_at_that_power_factor_microvolt_per_K": {"300 K": 42, "600 K": 78, "900 K": 105}, "with_a_coefficient_of_at_least_100_microvolt_per_K": {"highest_power_factor_over_relaxation_time_1e10_W_per_m_K2_s": {"300 K": 6.1, "600 K": 28}, "doping_at_that_power_factor_per_cm3": {"300 K": 9e+19, "600 K": 5e+20}, "seebeck_coefficient_at_that_power_factor_microvolt_per_K": {"300 K": 101, "600 K": 101}}, "gap_of_these_bands_eV": 0.29}, "structure": {"cell": {"a": 5.84, "c": 11.715}, "sites": [["Zn", "4a", 0, 0, 0], ["Sn", "4b", 0, 0, 0.5], ["As", "8d", 0.2262, 0.25, 0.125]], "relaxed_in": "r²SCAN+rVV10", "starting_structure": "a measured one from the Crystallography Open Database"}, "ground_state": {"method": "r²SCAN+rVV10", "program": "dft", "energy_above_hull_meV_per_atom": 0, "magnetic_order": "none"}, "notes_on_the_results": {"notes": ["The undoped crystal's own electrons and holes change the coefficient by 10 μV/K or more up to 10¹⁸ per cm³ at 600 K and up to 10¹⁹ at 900 K, and the second set's often at heavier doping and lower temperature too. Those values, of which some even have their sign reversed, hang on the gap, and on giving electrons and holes the same relaxation time. r²SCAN usually makes a gap too narrow. HSE06 gives these bands a gap of 0.71 eV.", "The bands have a gap of 0.29 eV, against a gap of 0.39 eV without spin–orbit coupling.", "Within 0.3 eV of their top, the valence bands have maxima at Γ (one valley, shared by 2 bands).", "The highest power factor is sought among the dopings of 10¹⁷ to 10²¹ per cm³ that give the coefficient the carriers' own sign, and leave the Fermi level within 0.5 eV of the gap. At 300 and 600 K its coefficient is under 100 μV/K in size, so the carriers' own conduction of heat would leave a poor thermoelectric.", "The remaining notes are on the crystal's structure and ground state.", "In r²SCAN+rVV10, a gap as narrow as this crystal's is often half the real one, or less."]}, "run_times": {"this_property": ["r²SCAN single point, 2 runs (8 atoms): 10 s (75 k-points) and 15 s (200 k-points) on 4 vCPUs (Intel Xeon).", "r²SCAN single point with band energies, 3 runs (8 atoms, 147 k-points): from 10 s (bands at 3 k-points) to 28 s (bands at 70 k-points) on 4 vCPUs (Intel Xeon), summing to 50 s.", "r²SCAN+SOC single point with band energies, 4 runs (8 atoms, 5×5×5 k-mesh): from 23 s (bands at 12 k-points) to 41 s (bands at 78 k-points) on 16 vCPUs (AMD EPYC), summing to 2.2 min.", "BoltzTraP2, band interpolation and Boltzmann transport (8 atoms, 14 bands, 152 irreducible k-points): 11 s on 4 vCPUs (AMD EPYC).", "BoltzTraP2, band interpolation and search for valleys (8 atoms, 14 bands, 152 irreducible k-points): 10 s on 4 vCPUs (AMD EPYC).", "Together these used 41 vCPU-minutes."]}}